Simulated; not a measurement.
{"formula": "SrCmAtO6", "space_group": "P-31c", "property": "relaxed structure and formation energy", "method": {"name": "r²SCAN", "program": "dft", "known_error": "On compounds of Pa to Cm in our tests, with or without rVV10, it missed over 50 measured formation enthalpies by 0.07 to 0.08 eV per atom and 147 volumes by 2.2% on average."}, "notes": ["DFT took every step of the relaxation. No distortion of lower symmetry was looked for, except any that an order of spins or orbitals brings, so the crystal may be unstable against one.", "The values with spin–orbit coupling rest on a further run, with no atom moved and the spins started along c. All the others leave it out. With Pa to Cm we haven't tested the coupling's effect on the formation energy against measurement, and it can differ much between functionals and between programs.", "The hull is built from a list of measured and predicted phases of these elements, in the same method. Most of those were relaxed by a learned potential and then loosely by DFT, which in a few left the potential's cell as it was.", "The density takes Cm's mass number as 247.", "Our list of phases has no other structure of this formula, so none was compared.", "Nearly all the compounds of At and Cm from which the hull is built are copies of like elements' compounds, so a missing competing phase is likelier than usual.", "Spin–orbit coupling, left out unless a result names it, is strong in At. In our r²SCAN tests it raised four astatides' formation energies by 0.2 eV per At atom, lowered KAtF₄'s by as much, and narrowed the astatides' gaps by up to 0.9 eV.", "A partly filled 5f shell has several states in r²SCAN, and a calculation can end in one that is up to 0.1 eV per atom above the lowest, with another gap and another ranking of the magnetic orders.", "The moments on curium are the spins alone, without the orbital moment, which opposes the spin and is usually as large or larger. The real moments on curium, and their order, may be quite different, or they may vanish.", "Its band edges weren't searched for again with spin–orbit coupling, so its gap with that may be too wide. Its two gaps alone don't show whether spin–orbit coupling has inverted the bands.", "With spin–orbit coupling a gap in r²SCAN is usually too narrow, unless the bands are inverted, so it needn't be nearer the real one than the gap without.", "r²SCAN can choose the wrong magnetic order, or give one to a crystal that really has none."], "structure": {"cell": {"a": 5.866, "c": 10}, "sites": [["Sr", "2b", 0, 0, 0], ["Cm", "2c", "1/3", "2/3", 0.25], ["At", "2d", "2/3", "1/3", 0.25], ["O", "12i", 0.0424, 0.3883, 0.6387]], "relaxed_in": "r²SCAN", "before_relaxation": {"source": "a guess, made by putting other elements into another crystal's structure, with its cell estimated from like compounds, by learned potentials and a fit to DFT's volumes", "space_group": "P-31c", "cell": {"a": 5.818, "c": 9.461}, "sites": [["Sr", "2b", 0, 0, 0], ["Cm", "2c", "1/3", "2/3", 0.25], ["At", "2d", "2/3", "1/3", 0.25], ["O", "12i", 0.0601, 0.3994, 0.6414]]}}, "values": {"formation_energy_eV_per_atom": -1.811, "energy_above_hull_meV_per_atom": 115, "band_gap_eV": 0.63, "gap_is_direct": false, "least_direct_gap_eV": 0.73, "density_g_per_cm3": 7.14, "volume_Å3_per_atom": 16.56, "magnetic_order": "antiferromagnetic", "kind_of_order_is_decided_in_this_method": true, "net_moment_μB_per_formula_unit": 0.0, "formation_energy_with_spin_orbit_eV_per_atom": -1.724, "band_gap_with_spin_orbit_eV": 0.4, "dimensions_of_bonding": 3, "is_polar": false, "nearest_neighbours_Å": {"At–O": 2.01, "Cm–O": 2.34, "Sr–O": 2.57}, "neighbours": {"Sr": "6 O at 2.57 Å [SrO₆ octahedron, angles 86 to 94°]", "Cm": "6 O at 2.34 Å [CmO₆ octahedron, angles 71 to 99°]", "At": "6 O at 2.01 Å", "O": "1 At at 2.01 Å, 1 Cm at 2.34 Å and 1 Sr at 2.57 Å"}, "lowest_mixture_of_other_formulas": [{"formula": "SrAt2O6", "space_group": "P-1", "share_of_atoms": 0.4, "formation_energy_eV_per_atom": -1.115, "structure_is_by_analogy": true}, {"formula": "CmO2", "space_group": "Fm-3m", "share_of_atoms": 0.333, "formation_energy_eV_per_atom": -3.026}, {"formula": "Sr3AtO6", "space_group": "R-3", "share_of_atoms": 0.222, "formation_energy_eV_per_atom": -2.114, "structure_is_by_analogy": true}, {"formula": "O2", "space_group": "C2/m", "share_of_atoms": 0.044, "formation_energy_eV_per_atom": -0.028, "structure_is_from": "the Materials Project"}], "energy_above_that_mixture_meV_per_atom": 115}, "notes_on_the_results": {"notes": ["Through its 6 O, Sr shares corners with 6 Cm and 6 At. Through its 6 O, Cm shares edges with 3 At, and corners with 6 Sr. Through its 6 O, At shares edges with 3 Cm, and corners with 6 Sr.", "The formation energy is relative to fcc Sr (ferromagnetic in r²SCAN, unlike the real metal; the moments lower that metal by about 8 meV per Sr atom), antiferromagnetic distorted double hcp Cm, solid At₂ (a calculated form, as the solid has never been made) and O₂ molecules.", "The relaxed crystal is itself among the listed phases, one built by analogy with a form of SrNdIO₆.", "Astatine and curium have no stable isotopes, so this crystal is radioactive.", "Its gap is called direct or indirect in the zone of the magnetic cell, which is twice as large as the crystal's primitive cell and folds its bands. r²SCAN puts the filled 5f levels of curium too high and the empty ones too low, so the real gap may be much wider than r²SCAN's, as it was by 1.5 to 2 eV in our tests of three dioxides."]}, "run_times": {"relaxation_and_ground_state": ["r²SCAN single point, 6 runs (18 atoms, spin-polarised): from 50 s (48 k-points) to 96 s (96 k-points, light settings) on 4 vCPUs (Intel Xeon), summing to 7.8 min.", "r²SCAN single point, 7 runs (spin-polarised): from 19 s (36 atoms, 54 k-points, light settings) to 3.2 min (36 atoms, 96 k-points) on 16 vCPUs, summing to 7.2 min.", "r²SCAN relaxation, 3 runs (spin-polarised): from 29 s (18 atoms, 75 k-points, 2 steps) to 4.5 min (36 atoms, 45 k-points, 5 steps) on 16 vCPUs (Intel Xeon), summing to 6.7 min.", "r²SCAN single point with band energies, 3 runs (36 atoms, spin-polarised): from 1.8 min (24 k-points, bands at 15 k-points) to 6.7 min (96 k-points, bands at 15 k-points) on 16 vCPUs (Intel Xeon), summing to 14 min.", "r²SCAN+SOC single point with band energies (36 atoms, 24 k-points, bands at 15 k-points): 17 min on 16 vCPUs (Intel Xeon).", "Together these used 12 vCPU-hours."]}}